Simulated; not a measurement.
{"formula": "MgCu4P3", "space_group": "P4/mmm", "property": "relaxed structure and formation energy", "method": {"name": "r²SCAN", "program": "dft", "known_error": "On compounds other than oxides and halides in our tests, it missed measured formation enthalpies by 0.06 eV per atom and volumes by 1.6% on average. Its competing phases and elements may have used any of our builds. Put on one zero, their energies agreed within 0.13 meV per atom in nine of ten, but about one magnetic run in fifty ended in another state."}, "notes": ["A learned potential took the relaxation's first steps, and DFT finished it. No distortion of lower symmetry was looked for, except any that an order of spins or orbitals brings, so the crystal may be unstable against one.", "The hull is built from a list of measured and predicted phases of these elements, in the same method. Most of those were relaxed by a learned potential and then loosely by DFT, which in a few left the potential's cell as it was.", "In our tests the cohesive energies of 22 transition metals missed by 0.4 eV per atom on average, and a compound carries its elements' errors in proportion.", "The states at the Fermi level are averaged over about 0.1 eV.", "A label such as P1 counts that element's sites, in the structure's order.", "The formation energy is relative to hcp Mg, fcc Cu and black P (measured enthalpies usually start from red P or else from white P, which lies higher).", "Our list of phases has no other structure of this formula, so none was compared."], "structure": {"cell": {"a": 3.865, "c": 7.556}, "sites": [["Mg", "1a", 0, 0, 0], ["Cu", "4i", 0, 0.5, 0.31], ["P", "1b", 0, 0, 0.5], ["P", "2h", 0.5, 0.5, 0.1458]], "relaxed_in": "r²SCAN", "before_relaxation": {"source": "a calculated one from the Alexandria database", "space_group": "P4/mmm", "cell": {"a": 3.916, "c": 7.541}, "sites": [["Mg", "1a", 0, 0, 0], ["Cu", "4i", 0, 0.5, 0.3109], ["P", "1b", 0, 0, 0.5], ["P", "2h", 0.5, 0.5, 0.1469]]}}, "values": {"formation_energy_eV_per_atom": -0.198, "energy_above_hull_meV_per_atom": 77, "cohesive_energy_eV_per_atom": 3.63, "band_gap_eV": 0.0, "states_at_fermi_level_per_eV_per_atom": 0.2, "unenhanced_sommerfeld_coefficient_mJ_per_K2_per_mol_of_atoms": 0.48, "density_g_per_cm3": 5.47, "volume_Å3_per_atom": 14.11, "magnetic_order": "none", "dimensions_of_bonding": 3, "is_polar": false, "nearest_neighbours_Å": {"P–P": 2.2, "Cu–P": 2.3, "Mg–P": 2.95}, "neighbours": {"Mg": "8 P at 2.95 Å", "Cu": "4 P (2 at 2.30 and 2 at 2.41 Å) and 5 Cu (4 at 2.73 and 1 at 2.87 Å) [CuP₄ tetrahedron, angles 107 to 115°]", "P1": "8 Cu at 2.41 Å", "P2": "1 P at 2.20 Å, 4 Cu at 2.30 Å and 4 Mg at 2.95 Å"}, "shortest_distances_of_other_pairs_Å": {"Mg–Cu": 3.04, "Mg–Mg": 3.86}, "lowest_mixture_of_other_formulas": [{"formula": "Cu2P", "space_group": "Fm-3m", "share_of_atoms": 0.5, "formation_energy_eV_per_atom": -0.123, "structure_is_from": "Alexandria"}, {"formula": "MgCuP", "space_group": "Pnma", "share_of_atoms": 0.375, "formation_energy_eV_per_atom": -0.511, "structure_is_from": "the Materials Project"}, {"formula": "CuP2", "space_group": "P2_1/c", "share_of_atoms": 0.125, "formation_energy_eV_per_atom": -0.169, "structure_is_from": "the Materials Project"}], "energy_above_that_mixture_meV_per_atom": 77}, "notes_on_the_results": {"notes": ["Through its 8 P, Mg shares faces with 4 Mg, edges with 4 Mg and 8 Cu, and corners with 16 Cu. Through its 4 P, Cu shares edges with 2 Mg and 5 Cu, and corners with 4 Mg and 10 Cu (Cu–P–Cu 107 to 180°).", "No lower state came from starting with parallel spins."]}, "run_times": {"relaxation_and_ground_state": ["The learned potential PET-MAD, first guess at the structure, which DFT may not use (8 atoms): 12 s on 4 vCPUs (AMD EPYC).", "r²SCAN single point, 5 runs (8 atoms): from 7 s (294 k-points, light settings) to 12 s (810 k-points) on 4 vCPUs (AMD EPYC), summing to 46 s.", "r²SCAN relaxation (8 atoms, 384 k-points, 6 steps): 17 s on 4 vCPUs (AMD EPYC).", "r²SCAN single point with band energies (8 atoms, 384 k-points, bands at 175 k-points): 13 s on 4 vCPUs (AMD EPYC).", "Together these used 5.9 vCPU-minutes."]}}